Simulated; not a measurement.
{"property": "capture of carriers at a defect's level", "host": "hexagonal La₂O₃", "formula": "La2O3", "space_group": "P-3m1", "defect": "Mn on a site of La", "symbol": "Mn_La", "level": "(+3/+2)", "series": ["Capture at the levels of Mn_La in hexagonal La₂O₃", "Capture at the (+3/+2) level of Mn_La in hexagonal La₂O₃, alone and with a neighbouring defect", "Capture at the (+3/+2) level of defects on a site of La in hexagonal La₂O₃", "Capture at the (+3/+2) level of Mn on a cation's site, in several hosts"], "method": "Every value is calculated by DFT, and not measured, in our plane-wave PAW DFT code. Each is under its method's name: the screened hybrid HSE06; DD-r²SCAN, which is r²SCAN with a share of 1/ε∞ = 0.225 of unscreened exact exchange; the middle-range hybrid HISS; or plain r²SCAN, whose gap is too narrow. The cell has 120 sites, on r²SCAN's lattice, with one mean-value k-point and smooth cutoffs centred on 510 eV (HSE06 and HISS) and 540 eV (DD-r²SCAN and r²SCAN). Each charge's start came from a search of many sites, shapes and spins in r²SCAN and HSE06. HSE06 relaxed those starts. To find two states that a downhill path joins, one charge's structure is then given the other charge and relaxed. Each method relaxed both states at those spins, and followed each along the line through the minima, with closed shells kept unpolarised. Lower electronic states were searched for at both minima's structures, and not at the other points. The points take a looser SCF tolerance than the default, which moved a test's energy by under 0.2 meV. Where the carrier leaves its orbital on the defect, the difference of the two curves is extended as a straight line. Levels have Kumagai and Oba's correction (Phys. Rev. B 89, 195205), and count from that method's own band edges. The ions beyond the cell are added, as a second vibration that a point charge displaces, to the relaxation energies, Huang–Rhys factors, light, barriers and cross-sections. Cross-sections follow Alkauskas, Yan and Van de Walle (Phys. Rev. B 90, 075202), on each method's anharmonic curves. All take HSE06's electron–phonon coupling with the bands within 26 meV of the edge, uncorrected for the cell's charge, and a point charge's Sommerfeld factor at HSE06's harmonic mean mass. That analysis is by our own code. There is no spin–orbit coupling, dispersion term, vibrational entropy or narrowing of the gap by vibrations.", "lab_check": {"result": "This kind missed most of the marks that were set before it was compared with measurements. Only its levels passed. The figures are HSE06's, mostly for Si, Ge and GaN, and no gate oxide or silicon nitride was checked.", "levels": "Passed in HSE06 and DD-r²SCAN, and missed in the other two. 55 of 57 were found, and missed by 0.13 eV on average (10% of the gap), and by up to 0.67. DD-r²SCAN's missed by 0.13, HISS's by 0.18 and r²SCAN's by 0.28. Differences within a host missed by 0.14 eV, which is 90% of their mean size, though those over 0.2 eV had the right sign in 93% of pairs. The only three in oxides (Ga₂O₃ and ZnO) were all about 0.4 eV too shallow (34 to 71% of their depth). HSE06's gaps of GaN and AlN are 8% too narrow, and the other hybrids' 5 to 16% too wide. Oxides' gaps may be further off.", "relaxation_energies": "Missed. 20 were too large by 0.17 eV on average (53% of the measured mean), as an offset and not a factor, and the other hybrids' were larger still. In GaN about 0.07 eV of that comes from how the measured ones are defined. Changes within a host were good to 28%, and those over 0.1 eV had the right sign in 96% of pairs. Ten phonon energies were 37% too low, largely as they leave out the ions beyond the cell.", "light": "Missed. All 16 energies were too low, by 0.45 eV on average (17%; DD-r²SCAN's missed by 12% and HISS's by 11%) and by up to 1.3 in ZnO, though changes over 0.2 eV within a host all had the right sign. Ten widths in GaN were within 11% on average, but their order was unreliable.", "cross_sections": "Missed badly. 30 of 44 got a value. The 16 that release under three times their relaxation energy were off by a median factor of 10, and by up to 10⁵. The other 14 were off by a median factor of about 6,000, and by up to 10¹⁰ or more, nearly all too low, as were all 7 at attractive centres.", "barriers": "Missed. The cross-sections' own had a value for only 11, which missed by 0.02 eV on average, or as much as their size. Of the 16 classical barriers on the curves, 8 were under 0.1 eV, and the rest were 0.12 to 2.3 eV. So a high barrier or a small cross-section here doesn't show that the real capture is slow."}, "known_error": "A random sample, of 69 levels of 25 defects, was repeated in HSE06 in a cell about twice as large, at one k-point. In gaps over 2 eV the levels moved by 0.3% of the gap on average, the relaxation energies by 1.5% of their mean and the barriers by 5% of theirs. In narrower gaps those were 1.3%, 7% and 27%, the last mostly in a few cases. Cross-sections typically moved under twofold, but at worst by over 10⁵ (in Ge). By the later, fuller set of those repeats, about one in nine distances between the minima, and one in seven Huang–Rhys factors, moved by 10% or more. Searching 26 crossings in all coordinates changed their barriers by about 20% of their mean, and lowered 5 by over 0.1 eV. In a small cell, VASP's HSE06 repeated 172 sums of the two relaxation energies to 0.3% of their mean in the wider gaps, and to 0.5% in the narrower. In one more it ended in another electronic state, and was 55% higher. A barrier that rests on an extended curve is rough. Searching 47 defects again, with three times the random moves, found a state that was over 0.1 eV lower at 5 of their 154 stable charges (3%), all in oxides.", "definitions": "Q is the mass-weighted distance along the straight line from the higher charge's minimum (x = 0) to the lower's (x = 1). A charge's relaxation energy is its energy at the other's structure above its own minimum. Its phonon energy is from the cell's curvature along Q about that minimum, and its Huang–Rhys factor counts the phonons in its relaxation. A barrier on the curves is the least classical energy at which the two states meet, with the carrier at its band's edge. Tunnelling or a crossing off the line can make a real activation energy far lower, and a repulsive centre's field adds to it. Marcus's is (released − λ)²/4λ, for the mean relaxation energy λ, where the two are within twofold. A capture is inverted if it releases more than the final charge's relaxation energy. Light's energies are vertical ones, between the level and that band's edge. They're given where they lie in the gap and both charges keep the carrier on the defect, and don't show that it glows. A width is at half height, for a Gaussian. It takes one vibration along the line for all those in the cell, and so is narrower than they would give wherever soft and stiff ones both take part. A cross-section is for direct capture by many phonons alone, into one final structure, and is the coefficient over √(3kT/m), with the density-of-states mass. It leaves out capture through excited or hydrogen-like states, other vibrations, Auger capture and light, so a real one can be far larger. The carrier is taken to be in its band, though many oxides trap holes by themselves. A host's atom between the sites, with an empty site beside it, has sometimes just swung aside by about 1 Å, with its bonds whole. A small v is a vacancy.", "notes_with_values_in_HSE06_unless_they_name_another_method": ["In this host HSE06 traps a hole with no defect, about 0.29 eV from its band's edge. So a defect binds one only by as much as its level is deeper than that.", "Some of these results are doubtful; see the notes after them."], "band_gap_eV": {"HSE06": 5.24, "DD-r²SCAN": 6.03, "HISS": 5.89, "r²SCAN": 4.23}, "level_above_valence_band_eV": {"HSE06": 0.49, "DD-r²SCAN": 1.03, "HISS": 1.04, "r²SCAN": -0.09}, "distance_between_the_minima_u½Å": {"HSE06": 3.59, "DD-r²SCAN": 3.57, "HISS": 3.6, "r²SCAN": 2.35}, "longest_move_of_an_atom_Å": {"HSE06": 0.25, "DD-r²SCAN": 0.23, "HISS": 0.24, "r²SCAN": 0.2}, "part_of_each_relaxation_energy_from_ions_beyond_the_cell_eV": 0.31, "states": [{"charge": 3, "net_spin_μB": 1, "structure_in_HSE06": "One Mn lies 0.75 Å from a 7-fold site of La, with 4 O at 1.67 to 1.72 Å.", "relaxation_is_a_rough_one_from_an_extended_curve_in": "HSE06 and r²SCAN", "relaxation_energy_eV": {"HSE06": 0.99, "DD-r²SCAN": 1.08, "HISS": 1.15, "r²SCAN": 0.48}, "phonon_energy_meV": {"HSE06": 22, "DD-r²SCAN": 23, "HISS": 23, "r²SCAN": 16}, "Huang_Rhys_factor": {"HSE06": 36.0, "DD-r²SCAN": 39.0, "HISS": 41.0, "r²SCAN": 16.0}}, {"charge": 2, "net_spin_μB": 2, "structure_in_HSE06": "One Mn lies 0.83 Å from a 7-fold site of La, with 4 O at 1.67 to 1.72 Å.", "relaxation_energy_eV": {"HSE06": 1.16, "DD-r²SCAN": 1.19, "HISS": 1.24, "r²SCAN": 0.65}, "phonon_energy_meV": {"HSE06": 25, "DD-r²SCAN": 25, "HISS": 26, "r²SCAN": 23}, "Huang_Rhys_factor": {"HSE06": 39.0, "DD-r²SCAN": 40.0, "HISS": 41.0, "r²SCAN": 19.0}}], "electron_capture": {"reaction": "Mn_La(+3) + e⁻ → Mn_La(+2)", "centre": "attractive", "energy_released_eV": {"HSE06": 4.75, "DD-r²SCAN": 5.01, "HISS": 4.85, "r²SCAN": 4.32}, "barrier_rests_on_an_extended_curve_in": "HSE06, DD-r²SCAN, HISS and r²SCAN", "barrier_on_the_curves_eV": {"HSE06": "over 2.5", "DD-r²SCAN": "over 2.5", "HISS": "over 2.5", "r²SCAN": "over 2.5"}, "Marcus's_barrier_eV": {"HSE06": "over 2.5", "DD-r²SCAN": "over 2.5", "HISS": "over 2.5", "r²SCAN": "over 2.5"}, "emitted_light_eV": {"HSE06": 3.59, "DD-r²SCAN": 3.81, "HISS": 3.61, "r²SCAN": 3.67}, "its_width_at_0_K_eV": {"HSE06": 0.47, "DD-r²SCAN": 0.47, "HISS": 0.48, "r²SCAN": 0.41}, "doubts_on_the_cross_section": "In HSE06 the capture releases over three times its relaxation energy, where one vibration gives far too little, and other routes usually take over. An attractive centre often captures much faster through its hydrogen-like states.", "direct_multiphonon_cross_section_at_300_K_cm²": {"HSE06": "under 1e-24", "DD-r²SCAN": "under 1e-24", "HISS": "under 1e-24", "r²SCAN": "under 1e-24"}, "in_HSE06": {"coupling_eV_per_u½Å": 0.0066, "coupling_taken_at": "Mn_La(+3)", "Sommerfeld_factor_at_300_K": 19.0}}, "hole_capture": {"reaction": "Mn_La(+2) + h⁺ → Mn_La(+3)", "centre": "repulsive", "energy_released_eV": {"HSE06": 0.49, "DD-r²SCAN": 1.03, "HISS": 1.04, "r²SCAN": -0.09}, "barrier_rests_on_an_extended_curve_in": "HSE06 and r²SCAN", "barrier_on_the_curves_eV": {"HSE06": 0.07, "DD-r²SCAN": 0.0, "HISS": 0.0}, "Marcus's_barrier_eV": {"HSE06": 0.08, "DD-r²SCAN": 0.0, "HISS": 0.01, "r²SCAN": 0.19}, "absorbed_light_that_frees_the_carrier_eV": {"HSE06": 1.65, "DD-r²SCAN": 2.22, "HISS": 2.28, "r²SCAN": 0.56}, "direct_multiphonon_cross_section_at_300_K_cm²": {"HSE06": 1.6e-19, "DD-r²SCAN": 2.8e-18, "HISS": 2.4e-18, "r²SCAN": 1e-21}, "its_range_among_the_hybrids_in_decades": 1.2, "in_HSE06": {"coupling_eV_per_u½Å": 0.0088, "coupling_taken_at": "Mn_La(+3)", "Sommerfeld_factor_at_300_K": 0.0007, "coefficient_at_300_K_cm³_per_s": 1.2e-12, "cross_section_cm²": {"150 K": 5.8e-21, "450 K": 7.3e-19}, "its_activation_energy_near_300_K_eV": 0.11}}, "agreement_between_methods": {"the_level_lies": {"in the gap's lower half": "HSE06, DD-r²SCAN and HISS", "outside the gap": "r²SCAN"}, "the_lower_barrier_on_the_curves_is": {"the hole's": "HSE06, DD-r²SCAN, HISS and r²SCAN"}, "the_electron's_capture_is": {"inverted": "HSE06, DD-r²SCAN, HISS and r²SCAN"}, "the_hole's_capture_is": {"not inverted": "HSE06, DD-r²SCAN, HISS and r²SCAN"}, "range_of_λ_among_the_hybrids_as_percent_of_its_mean": 11}, "atoms_in_HSE06": {"orbital_that_takes_the_carrier": "By Löwdin's projections at x = 0.5 and one k-point, which can make like atoms differ, it has 73% on O5 (mostly p) and 6% on La7 (mostly d), and 7% on the half of the atoms that is furthest from the defect.", "bonds_and_near_distances_that_change_most_Å_from_+3_to_+2": ["La7–O5 2.628 → 2.380", "O5–La5 2.763 → 2.547", "Mn1–O5 3.36 → 3.57", "O5–La4 2.760 → 2.547", "La2–O2 2.930 → 2.811", "La7–O7 2.319 → 2.433", "La6–O6 2.704 → 2.815"], "columns": "atom | place at x = 0, in Å from the defect's middle | move to x = 1, in Å | moments at x = 0 and 1, in μB | Bader charges likewise", "nearest_atoms": ["Mn1 | 0.00 0.00 0.00 | 0.00 -0.02 -0.07 | 1.74 1.75 | 2.01 2.01", "O1 | 0.00 -1.65 0.29 | 0.00 -0.03 -0.09 | 0.05 0.05 | -1.09 -1.09", "O2 | -1.41 0.85 0.31 | -0.03 -0.05 -0.12 | 0.03 0.05 | -1.09 -1.09", "O3 | 1.41 0.85 0.29 | 0.02 -0.05 -0.11 | 0.03 0.05 | -1.09 -1.09", "O4 | 0.00 -0.01 -1.72 | 0.00 -0.02 -0.07 | 0.06 0.06 | -1.16 -1.16", "O5 | 0.00 2.40 2.35 | 0.00 0.24 -0.04 | -0.83 0.00 | -0.86 -1.43", "La1 | 2.03 1.15 -2.54 | 0.01 -0.01 0.00 | 0.01 0.01 | 2.15 2.15", "La2 | -2.03 1.15 -2.54 | -0.01 -0.01 0.00 | 0.01 0.01 | 2.15 2.15", "La3 | 0.00 -2.35 -2.55 | 0.00 -0.02 -0.01 | 0.01 0.01 | 2.15 2.15", "O6 | 2.33 -1.30 2.38 | -0.02 -0.03 -0.04 | 0.00 0.00 | -1.43 -1.43", "La4 | 1.99 3.45 0.76 | -0.10 -0.04 0.04 | 0.00 0.00 | 2.16 2.16", "La5 | -2.00 3.45 0.76 | 0.10 -0.04 0.04 | 0.00 0.00 | 2.16 2.16", "La6 | 2.01 1.00 3.75 | -0.04 0.08 -0.01 | 0.00 0.00 | 2.17 2.16", "La7 | 0.00 4.60 3.79 | 0.00 -0.08 -0.01 | -0.03 0.00 | 2.14 2.14", "O7 | 0.00 6.85 4.33 | 0.00 0.03 0.02 | -0.02 0.00 | -1.39 -1.40"]}, "curves_in_HSE06": {"columns": "x | Q in u½Å | the cell's energy in eV above its own minimum, of Mn_La(+3) | of Mn_La(+2). Brackets mark a point that the curve leaves out, as one charge's electrons are changing their state there or before it, and a dash one that wasn't obtained.", "points": ["-1.89 | -6.77 | 2.601 | –", "-1.38 | -4.96 | 1.399 | (3.822)", "-0.91 | -3.25 | 0.600 | 2.833", "-0.44 | -1.58 | 0.143 | 1.691", "0.00 | 0.00 | 0.000 | 0.849", "0.25 | 0.90 | 0.045 | 0.489", "0.50 | 1.79 | 0.178 | 0.223", "0.75 | 2.69 | 0.387 | 0.057", "1.00 | 3.59 | (0.622) | 0.000", "1.39 | 5.00 | (0.792) | 0.152", "1.78 | 6.38 | – | 0.615", "2.16 | 7.74 | – | 1.414", "2.55 | 9.13 | – | 2.612"]}, "host_crystal": {"primitive_cell_Å": ["3.9352 0.0000 0.0000", "-1.9676 3.4080 0.0000", "0.0000 0.0000 6.1270"], "supercell_matrix": [[2, 4, 0], [2, -2, 0], [-1, -2, -2]], "nearest_image_Å": 13.6, "means_over_directions_in_r²SCAN": {"optical_permittivity": 4.45, "static_permittivity": 26.2, "mean_longitudinal_optical_phonon_meV": 64}, "masses_of_one_band_and_valley_in_HSE06": {"electron": {"density_of_states": 1.0, "harmonic_mean": 1.0}, "hole": {"density_of_states": 2.3, "harmonic_mean": 1.9}}}, "notes_on_the_results": {"notes_with_values_in_HSE06_unless_they_name_another_method": ["In the search for starts Mn_La(+3) had another spin within 0.1 eV, so its spin is undecided.", "Mn_La(+3) has opposed moments, and may be a broken-symmetry stand-in for its true spin state.", "In r²SCAN the level lies outside the gap, so one of the two charges would give up its carrier to a band.", "With no defect, this host traps two holes in HSE06 as an O–O bond, and this level is little deeper than that, if at all. "]}, "run_times": ["HSE06 relaxation and search for lower electronic states in our DFT code, 3 runs (120 atoms): 26 to 43 s each on one H100.", "HSE06 in our DFT code: both charges' relaxations, the points of both curves, and the searches for lower electronic states (120 atoms): 243 s on one H100.", "HSE06 relaxation of the perfect supercell, and band edges in the primitive cell, in our DFT code (120 atoms): 19 s on one H200.", "HSE06 electron–phonon couplings with the band edges in our DFT code (120 atoms): 249 s on one H100.", "DD-r²SCAN in our DFT code: both charges' relaxations, the points of both curves, and the searches for lower electronic states (120 atoms): 314 s on one H100.", "DD-r²SCAN relaxation of the perfect supercell, and band edges in the primitive cell, in our DFT code (120 atoms): 19 s on one H200.", "HISS in our DFT code: both charges' relaxations, the points of both curves, and the searches for lower electronic states (120 atoms): 279 s on one H100.", "HISS relaxation of the perfect supercell, and band edges in the primitive cell, in our DFT code (120 atoms): 31 s on one H200.", "r²SCAN in our DFT code: both charges' relaxations, the points of both curves, and the searches for lower electronic states (120 atoms): 935 s on 32 vCPUs (AMD EPYC).", "r²SCAN relaxation of the perfect supercell, and band edges in the primitive cell, in our DFT code (120 atoms): 18 s on 32 vCPUs (AMD EPYC)."]}